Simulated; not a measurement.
{"formula": "Ce3Pd6Sb5", "space_group": "Pmmn", "property": "relaxed structure and formation energy", "method": {"name": "r²SCAN", "program": "dft", "known_error": "On compounds other than oxides and halides in our tests, it missed measured formation enthalpies by 0.06 eV per atom and volumes by 1.6% on average. Its competing phases and elements may have used any of our builds. Put on one zero, their energies agreed within 0.13 meV per atom in nine of ten, but about one magnetic run in fifty ended in another state."}, "notes": ["A learned potential took the relaxation's first steps, and DFT finished it. No distortion of lower symmetry was looked for, except any that an order of spins or orbitals brings, so the crystal may be unstable against one.", "The values with spin–orbit coupling rest on a further run, with no atom moved and the spins started along c. All the others leave it out.", "The hull is built from a list of measured and predicted phases of these elements, in the same method. Most of those were relaxed by a learned potential and then loosely by DFT, which in a few left the potential's cell as it was.", "In our tests the cohesive energies of 22 transition metals missed by 0.4 eV per atom on average, and a compound carries its elements' errors in proportion.", "The states at the Fermi level are averaged over about 0.1 eV.", "A label such as Ce1 counts that element's sites, in the structure's order.", "The formation energy is relative to fcc Ce, fcc Pd (ferromagnetic in r²SCAN, unlike the real metal; the moments lower that metal by about 10 meV per Pd atom) and rhombohedral Sb.", "Our list of phases has no other structure of this formula, so none was compared.", "r²SCAN leaves the 4f electron of trivalent Ce at the Fermi level, which can make an insulator a metal. A partly filled 4f shell has several states in r²SCAN, and a calculation can end in one that is up to 0.1 eV per atom above the lowest.", "r²SCAN can give a metal moments that are too large, or that the real one lacks, and can choose the wrong order.", "The moment on Ce is the spin alone, without the orbital moment, which opposes the spin and is usually larger."], "values": {"formation_energy_eV_per_atom": -0.946, "energy_above_hull_meV_per_atom": 0, "cohesive_energy_eV_per_atom": 4.46, "band_gap_eV": 0.0, "states_at_fermi_level_per_eV_per_atom": 0.56, "unenhanced_sommerfeld_coefficient_mJ_per_K2_per_mol_of_atoms": 1.31, "density_g_per_cm3": 9.0, "volume_Å3_per_atom": 21.98, "magnetic_order": "antiferromagnetic", "kind_of_order_is_decided_in_this_method": true, "net_moment_μB_per_formula_unit": 0.0, "formation_energy_with_spin_orbit_eV_per_atom": -0.939, "band_gap_with_spin_orbit_eV": 0.0, "states_at_fermi_level_with_spin_orbit_per_eV_per_atom": 0.56, "dimensions_of_bonding": 3, "is_polar": false, "nearest_neighbours_Å": {"Pd–Sb": 2.62, "Pd–Pd": 2.77, "Ce–Pd": 3.31, "Ce–Sb": 3.31}, "neighbours": {"Ce1": "6 Sb (2 at 3.32 and 4 at 3.33 Å) and 10 Pd at 3.35 to 3.66 Å", "Ce2": "8 Pd at 3.31 to 3.66 Å and 6 Sb (2 at 3.31 and 4 at 3.33 Å) [2 more Sb at 3.91 Å]", "Pd1 and Pd3": "4 Sb at 2.68 to 2.72 Å, 4 Pd at 3.12 to 3.28 Å and 4 Ce at 3.31 to 3.43 Å", "Pd2": "2 Pd at 2.77 Å, 4 Sb at 2.82 Å and 4 Ce (2 at 3.34 and 2 at 3.59 Å)", "Pd4": "4 Sb (1 at 2.62, 2 at 2.69 and 1 at 2.72 Å), 1 Pd at 2.77 Å and 5 Ce (2 at 3.35 and 3 at 3.66 Å) [2 more Pd at 3.60 Å]", "Sb1": "4 Pd (2 at 2.71 and 2 at 2.72 Å) and 4 Ce at 3.33 Å", "Sb2": "5 Pd (2 at 2.69, 1 at 2.72 and 2 at 2.82 Å) and 3 Ce (2 at 3.31 and 1 at 3.32 Å) [1 more Ce at 3.91 Å]", "Sb3": "5 Pd at 2.62 to 2.71 Å and 4 Ce at 3.33 Å [1 more Ce at 3.91 Å]"}, "shortest_distances_of_other_pairs_Å": {"Sb–Sb": 3.45}, "lowest_mixture_of_other_formulas": [{"formula": "CePd3Sb2", "space_group": "C2/m", "share_of_atoms": 0.429, "formation_energy_eV_per_atom": -0.835, "structure_is_by_analogy": true}, {"formula": "CePdSb", "space_group": "P6_3mc", "share_of_atoms": 0.429, "formation_energy_eV_per_atom": -1.192, "structure_is_from": "the Materials Project"}, {"formula": "PdSb", "space_group": "P6_3/mmc", "share_of_atoms": 0.143, "formation_energy_eV_per_atom": -0.429, "structure_is_from": "the Materials Project"}], "energy_above_that_mixture_meV_per_atom": -16}, "measured": ["Measured at an unlisted temperature: a = 4.459 Å, b = 13.481 Å and c = 10.050 Å (Gordon et al., Journal of Alloys and Compounds, 1995; COD 1005017). The relaxed volume is 1.9% larger. In the measured cell, the relaxed fractional coordinates put every atom within 0.05 Å of its measured place.", "Measured: volume 21.58 Å³/atom (diffraction)."], "structure": {"origin_choice": 2, "cell": {"a": 4.469, "b": 13.535, "c": 10.175}, "sites": [["Ce", "2a", 0.25, 0.25, 0.2435], ["Ce", "4e", 0.25, 0.5779, 0.2459], ["Pd", "2b", 0.25, 0.75, 0.0125], ["Pd", "2b", 0.25, 0.75, 0.4808], ["Pd", "4e", 0.25, 0.0887, 0.9931], ["Pd", "4e", 0.25, 0.5681, 0.6054], ["Sb", "2a", 0.25, 0.25, 0.8351], ["Sb", "4e", 0.25, 0.1226, 0.5219], ["Sb", "4e", 0.25, 0.5854, 0.862]], "relaxed_in": "r²SCAN", "before_relaxation": {"source": "a measured one from the Crystallography Open Database", "space_group": "Pmmn", "origin_choice": 2, "cell": {"a": 4.459, "b": 13.481, "c": 10.05}, "sites": [["Ce", "2a", 0.25, 0.25, 0.2424], ["Ce", "4e", 0.25, 0.5748, 0.2453], ["Pd", "2b", 0.25, 0.75, 0.0154], ["Pd", "2b", 0.25, 0.75, 0.4774], ["Pd", "4e", 0.25, 0.0889, 0.9918], ["Pd", "4e", 0.25, 0.5676, 0.6027], ["Sb", "2a", 0.25, 0.25, 0.831], ["Sb", "4e", 0.25, 0.1237, 0.523], ["Sb", "4e", 0.25, 0.5865, 0.863]]}}, "notes_on_the_results": {"notes": ["The relaxed crystal is itself among the listed phases, one from the Materials Project, and the Materials Project or the COD lists a sample in its space group."]}, "run_times": {"relaxation_and_ground_state": ["The learned potential PET-MAD, first guess at the structure, which DFT may not use (28 atoms): 12 s on 4 vCPUs (AMD EPYC).", "r²SCAN single point (28 atoms, 16 k-points, spin-polarised): 69 s on 4 vCPUs (Intel Xeon).", "r²SCAN single point, 16 runs: from 17 s (28 atoms, 72 k-points, light settings) to 3.4 min (56 atoms, 36 k-points, spin-polarised, light settings) on 16 vCPUs, summing to 31 min.", "r²SCAN relaxation, 2 runs (28 atoms, spin-polarised, 7 steps): 33 min (72 k-points) and 51 min (144 k-points) on 16 vCPUs (Intel Xeon).", "r²SCAN single point, 9 runs (spin-polarised): from 2.1 min (28 atoms, 72 k-points, light settings) to 33 min (56 atoms, 72 k-points) on 16 vCPUs, summing to 1.7 h.", "r²SCAN single point (28 atoms, 72 k-points, spin-polarised, light settings): 14 min on 32 vCPUs (Intel Xeon).", "r²SCAN single point with band energies (28 atoms, 144 k-points, bands at 102 k-points, spin-polarised): 3.0 min on 16 vCPUs (AMD EPYC).", "r²SCAN single point with density of states (28 atoms, 63 k-points, 504-point k-mesh for the density of states, spin-polarised): 3.3 min on 16 vCPUs (Intel Xeon).", "r²SCAN+SOC single point with density of states (28 atoms, 63 k-points, 504-point k-mesh for the density of states): 12 min on 16 vCPUs (Intel Xeon).", "Together these used 71 vCPU-hours."]}}